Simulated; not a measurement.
{"material": "IrGa on AlGaAs₂(001)", "family": "metallic compounds on III–V and II–VI semiconductors", "design": {"semiconductor": "AlGaAs2", "face": "(001)", "contact": "IrGa"}, "name": "IrGa on AlGaAs₂(001)", "semiconductor": "AlGaAs2", "semiconductor_face": "(001)", "contact": "IrGa", "contact_structure": "relaxed from COD 1523837", "contact_space_group": "Pm-3m", "spin": "none, so any magnetic order is left out", "terminating_element": null, "segregated_element": null, "method": "Periodic cells of alternating semiconductor and contact, each with two interfaces and its own orientation of the contact, which takes the strain. The learned potential PET-MAD chose each cell's endings and arrangement. Our DFT code then relaxed all but the semiconductor's middle in r²SCAN (PAW, 480 eV). A barrier joins r²SCAN's Fermi level to the bulk's HSE06 band edges through the electrostatic potential in that middle, with spin–orbit coupling in the valence edge. It and the interface energy are means of the cell's two interfaces. The interface energy is against the bulk semiconductor and the strained contact, whose strain energy is the learned potential's, at the chemical potentials given, which are in the middle of any range that is left free, and against the pure element for any added atoms. That with no reservoir has each cell at the potentials that favour it least, of those that the two crystals allow with the difference between the two mixed elements held as given. A relaxation has settled once its forces are under 0.12 eV/Å and the next step promises under 0.03 eV, or once they are under 0.35 eV/Å and two steps have gained under 0.03 eV.", "check_against_measurements": {"summary": "This method failed its comparison with measurements on such contacts. Against 47 published barriers of cleanly laid contacts on III–V crystals, nearly all pure metals and two on an antimony-covered face, it was 0.30 eV off (root mean square), and 0.19 eV too low on average. The difference between two contacts on one crystal was 0.22 eV off, which is worse than the 0.17 eV of predicting none, though the difference between two semiconductors under one metal did beat that. These compounds, the ordered alloys and interface energies are unchecked. So these values are this method's, and aren't known to be a real contact's.", "properties": {}}, "notes": ["arsenic's chemical potential is against its layers as r²SCAN relaxed them, which lie much further apart than in grey arsenic", "every interface is clean and at 0 K; the search lets the outer 3 to 4 Å of each crystal mix, which for a reactive metal can take up most or all of the contact, as that may be only 11 Å thick", "the search is short and can miss the lowest arrangement, and the barriers have no image lowering or band bending", "the k-mesh is shifted to leave out the zone's centre, so states at a band's very edge aren't sampled; a negative barrier means that the Fermi level lies in the band, and its size is rough", "VASP supplied the band edges' small steps from the k-mesh to the true extrema, and the spin–orbit shift", "the two mixed elements' chemical potentials differ as the energies of formation of AlAs and GaAs do, or as nearly as the contact allows", "AlGaAs₂ is an ordered crystal, which stands for the alloy with equal parts", "a parent compound's calculated gap is 0.2 to 0.4 eV too narrow, so this crystal's is probably narrower than the real alloy's"], "caution": "Some of these results are doubtful; see the notes after them.", "electron_barrier_eV": 0.84, "hole_barrier_eV": 0.9, "hse06_band_gap_eV": 1.74, "interface_energy_J_per_m2": 0.67, "interface_energy_with_no_reservoir_J_per_m2": 0.86, "values_are": "means over the cells", "cells_without_a_result": 0, "barrier_standard_error_eV": 0.08, "barrier_standard_error_is": "from the difference between a cell's two interfaces", "chemical_potentials_against_the_elements_eV": {"Al": -0.78, "Ga": -0.43, "As": -0.47, "Ir": -0.43}, "cells": [{"contact_face": "(100)", "contact_strains_percent": [-1.1, -1.1], "area_angstrom2": 80.6, "formula": "Al20As40Ga60Ir36", "electron_barrier_eV": 0.74, "hole_barrier_eV": 1.0, "interface_energy_J_per_m2": 0.87, "rough_electron_barriers_at_the_semiconductors_upper_and_lower_faces_from_the_field_in_its_middle_eV": [0.56, 0.92], "k_mesh": [4, 4, 1], "largest_force_eV_per_angstrom": 0.102, "relaxation_settled": true, "thickest_mixed_layer_angstrom": 0.0, "contact_atoms": 76, "contact_atoms_over_3.6_angstrom_from_the_semiconductors": 49, "structure_from_the_learned_potential": {"lattice_angstrom": [[4.015, 8.029, 0.0], [-8.029, 4.015, 0.0], [4.02, 2.122, 36.559]], "species": ["Ga", "Ga", "Ga", "Ga", "Ga", "Ga", "Ga", "Ga", "Ga", "Ir", "Ir", "Ir", "Ir", "Ir", "Ir", "Ir", "Ir", "Ir", "Al", "Al", "Al", "Ga", "Ga", "Al", "Ga", "Ga", "Al", "As", "As", "As", "As", "As", "Ga", "Ga", "Ga", "Ga", "Ga", "As", "As", "As", "As", "As", "Al", "Al", "Al", "Al", "Al", "As", "As", "As", "As", "As", "Ga", "Ga", "Ga", "Ga", "Ga", "As", "As", "As", "As", "As", "Al", "Al", "Al", "Al", "Al", "As", "As", "As", "As", "As", "Ga", "Ga", "Ga", "Ga", "Ga", "As", "As", "As", "As", "As", "Al", "Al", "Al", "Al", "Al", "As", "As", "As", "As", "As", "Ga", "Ga", "Ga", "Ga", "Ga", "As", "As", "As", "As", "As", "Ga", "Ga", "Ga", "Ga", "Ga", "Ga", "Ga", "Ga", "Ga", "Ir", "Ir", "Ir", "Ir", "Ir", "Ir", "Ir", "Ir", "Ir", "Ga", "Ga", "Ga", "Ga", "Ga", "Ga", "Ga", "Ga", "Ga", "Ir", "Ir", "Ir", "Ir", "Ir", "Ir", "Ir", "Ir", "Ir", "Ga", "Ga", "Ga", "Ga", "Ga", "Ga", "Ga", "Ga", "Ga", "Ir", "Ir", "Ir", "Ir", "Ir", "Ir", "Ir", "Ir", "Ir"], "cartesian_positions_angstrom": [[-1.974, 8.676, -13.708], [-5.996, 7.286, -13.702], [-4.612, 3.261, -13.697], [-4.678, 10.003, -13.684], [-7.366, 4.669, -13.696], [-3.298, 5.954, -13.686], [-0.65, 4.662, -13.679], [0.729, 7.277, -13.679], [-1.976, 1.958, -13.657], [-2.657, 10.693, -12.152], [-5.306, 5.27, -12.134], [-3.999, 7.975, -12.098], [-1.319, 6.705, -12.106], [0.026, 2.673, -12.106], [0.044, 9.274, -12.104], [1.386, 5.222, -12.055], [-2.624, 3.931, -11.947], [2.685, 8.024, -11.951], [-4.671, 3.221, -10.662], [-3.279, 5.995, -10.64], [-4.685, 9.968, -10.642], [-7.297, 4.686, -10.613], [-2.064, 8.787, -10.557], [-5.917, 7.144, -10.551], [-0.679, 4.733, -10.561], [0.743, 7.22, -10.556], [-1.993, 1.969, -10.373], [-0.104, 1.889, -8.606], [-3.894, 2.128, -8.584], [-0.038, 6.025, -8.526], [-4.375, 6.157, -8.513], [-3.67, 9.907, -8.486], [-0.112, 8.091, -7.118], [0.119, 3.983, -7.11], [-3.995, 11.972, -7.113], [-4.047, 4.093, -7.121], [-4.012, 8.027, -7.053], [-6.024, 4.016, -5.652], [2.039, 4.007, -5.624], [1.973, 8.007, -5.726], [-1.977, 4.041, -5.731], [-2.032, 8.034, -5.628], [-2.007, 10.037, -4.256], [-6.022, 6.022, -4.256], [2.007, 6.022, -4.256], [-2.007, 2.007, -4.256], [-2.007, 6.022, -4.256], [0.0, 10.037, -2.844], [-4.015, 6.022, -2.844], [-4.015, 10.037, -2.844], [0.0, 2.007, -2.844], [0.0, 6.022, -2.844], [-4.015, 4.015, -1.422], [-4.015, 8.029, -1.422], [0.0, 0.0, -1.422], [0.0, 4.015, -1.422], [0.0, 8.029, -1.422], [-6.022, 4.015, 0.0], [2.007, 4.015, 0.0], [2.007, 8.029, 0.0], [-2.007, 4.015, 0.0], [-2.007, 8.029, 0.0], [-2.007, 10.037, 1.411], [-6.022, 6.022, 1.411], [2.007, 6.022, 1.411], [-2.007, 2.007, 1.411], [-2.007, 6.022, 1.411], [0.0, 10.037, 2.822], [-4.015, 6.022, 2.822], [-4.015, 10.037, 2.822], [0.0, 2.007, 2.822], [0.0, 6.022, 2.822], [-4.015, 4.015, 4.245], [-4.015, 8.029, 4.245], [0.0, 0.0, 4.245], [0.0, 4.015, 4.245], [0.0, 8.029, 4.245], [-6.006, 3.986, 5.681], [2.014, 4.022, 5.689], [1.987, 8.031, 5.678], [-2.02, 3.979, 5.661], [-1.992, 8.063, 5.689], [-1.97, 6.008, 6.996], [-6.012, 6.0, 7.051], [2.031, 6.041, 7.093], [-2.111, 1.992, 7.099], [-1.962, 10.05, 7.158], [-0.055, 1.972, 8.392], [-3.95, 6.05, 8.413], [-0.012, 5.964, 8.464], [-3.994, 10.127, 8.54], [-0.006, 10.03, 8.736], [-0.006, 3.915, 9.815], [-3.981, 8.067, 9.813], [-0.09, 0.121, 9.977], [-3.856, 4.182, 9.996], [-0.088, 7.844, 10.029], [-5.987, 7.506, 11.116], [-6.038, 4.94, 11.336], [2.018, 7.376, 11.378], [-2.199, 7.954, 11.445], [-1.77, 4.144, 11.451], [-2.007, 9.414, 13.421], [0.816, 8.123, 13.44], [-1.924, 2.746, 13.456], [-5.991, 8.07, 13.507], [-0.727, 5.384, 13.491], [-3.21, 6.789, 13.515], [3.301, 6.752, 13.517], [-4.714, 4.18, 13.503], [-7.287, 5.395, 13.584], [-3.984, 2.093, 14.731], [-3.991, 8.764, 14.973], [1.33, 6.064, 14.969], [-6.681, 3.363, 14.993], [0.033, 3.412, 15.002], [-1.238, 7.434, 15.036], [-2.678, 4.773, 15.068], [-1.291, 0.759, 15.074], [-5.294, 6.116, 15.071], [-1.946, 9.417, 16.589], [0.717, 8.12, 16.601], [-2.001, 2.755, 16.607], [-4.666, 4.046, 16.604], [-4.68, 10.766, 16.615], [-3.276, 6.787, 16.634], [-0.65, 5.408, 16.633], [-7.297, 5.412, 16.634], [-5.992, 8.11, 16.638], [-3.982, 2.072, 18.15], [-1.307, 0.739, 18.196], [-6.653, 3.397, 18.172], [-1.287, 7.432, 18.208], [1.363, 6.093, 18.189], [-3.976, 8.774, 18.17], [-2.651, 4.747, 18.211], [0.032, 3.407, 18.182], [-5.306, 6.084, 18.2], [-4.655, 4.073, 19.749], [-1.982, 2.744, 19.742], [-7.314, 5.407, 19.732], [-1.962, 9.431, 19.743], [0.711, 8.099, 19.755], [-4.653, 10.778, 19.734], [-3.31, 6.764, 19.744], [-0.628, 5.413, 19.75], [-5.985, 8.096, 19.733], [-3.98, 2.073, 21.309], [-1.297, 0.745, 21.284], [-6.657, 3.399, 21.297], [-1.297, 7.418, 21.292], [1.39, 6.08, 21.335], [-3.987, 8.769, 21.26], [-2.649, 4.755, 21.285], [0.046, 3.402, 21.267], [-5.329, 6.093, 21.324]]}, "structure_relaxed_in_r2scan": {"lattice_angstrom": [[4.015, 8.029, 0.0], [-8.029, 4.015, 0.0], [4.045, 2.094, 36.421]], "species": ["Ga", "Ga", "Ga", "Ga", "Ga", "Ga", "Ga", "Ga", "Ga", "Ir", "Ir", "Ir", "Ir", "Ir", "Ir", "Ir", "Ir", "Ir", "Al", "Al", "Al", "Ga", "Ga", "Al", "Ga", "Ga", "Al", "As", "As", "As", "As", "As", "Ga", "Ga", "Ga", "Ga", "Ga", "As", "As", "As", "As", "As", "Al", "Al", "Al", "Al", "Al", "As", "As", "As", "As", "As", "Ga", "Ga", "Ga", "Ga", "Ga", "As", "As", "As", "As", "As", "Al", "Al", "Al", "Al", "Al", "As", "As", "As", "As", "As", "Ga", "Ga", "Ga", "Ga", "Ga", "As", "As", "As", "As", "As", "Al", "Al", "Al", "Al", "Al", "As", "As", "As", "As", "As", "Ga", "Ga", "Ga", "Ga", "Ga", "As", "As", "As", "As", "As", "Ga", "Ga", "Ga", "Ga", "Ga", "Ga", "Ga", "Ga", "Ga", "Ir", "Ir", "Ir", "Ir", "Ir", "Ir", "Ir", "Ir", "Ir", "Ga", "Ga", "Ga", "Ga", "Ga", "Ga", "Ga", "Ga", "Ga", "Ir", "Ir", "Ir", "Ir", "Ir", "Ir", "Ir", "Ir", "Ir", "Ga", "Ga", "Ga", "Ga", "Ga", "Ga", "Ga", "Ga", "Ga", "Ir", "Ir", "Ir", "Ir", "Ir", "Ir", "Ir", "Ir", "Ir"], "cartesian_positions_angstrom": [[-1.979, 8.677, -13.662], [-5.995, 7.308, -13.658], [-4.628, 3.279, -13.648], [-4.676, 10.017, -13.638], [-7.36, 4.672, -13.651], [-3.303, 5.965, -13.638], [-0.649, 4.662, -13.64], [0.714, 7.305, -13.638], [-1.982, 1.969, -13.602], [-2.664, 10.709, -12.124], [-5.305, 5.277, -12.109], [-3.994, 7.988, -12.093], [-1.323, 6.698, -12.095], [0.046, 2.683, -12.1], [0.015, 9.289, -12.085], [1.387, 5.258, -12.059], [-2.634, 3.938, -11.95], [2.687, 8.04, -11.953], [-4.678, 3.237, -10.64], [-3.283, 6.007, -10.641], [-4.688, 9.984, -10.648], [-7.294, 4.705, -10.584], [-2.089, 8.785, -10.526], [-5.894, 7.188, -10.568], [-0.666, 4.721, -10.572], [0.73, 7.246, -10.563], [-2.004, 1.981, -10.342], [-0.142, 1.834, -8.565], [-3.88, 2.167, -8.558], [-0.023, 6.021, -8.507], [-4.376, 6.159, -8.511], [-3.678, 9.896, -8.482], [-0.127, 8.117, -7.129], [0.141, 3.944, -7.126], [-4.008, 11.943, -7.079], [-4.035, 4.11, -7.097], [-4.011, 8.018, -7.045], [-6.022, 4.015, -5.648], [2.042, 4.003, -5.621], [1.949, 8.003, -5.716], [-1.956, 4.042, -5.726], [-2.033, 8.038, -5.625], [-2.007, 10.037, -4.256], [-6.022, 6.022, -4.256], [2.007, 6.022, -4.256], [-2.007, 2.007, -4.256], [-2.007, 6.022, -4.256], [0.0, 10.037, -2.844], [-4.015, 6.022, -2.844], [-4.015, 10.037, -2.844], [0.0, 2.007, -2.844], [0.0, 6.022, -2.844], [-4.015, 4.015, -1.422], [-4.015, 8.029, -1.422], [0.0, 0.0, -1.422], [0.0, 4.015, -1.422], [0.0, 8.029, -1.422], [-6.022, 4.015, 0.0], [2.007, 4.015, 0.0], [2.007, 8.029, 0.0], [-2.007, 4.015, 0.0], [-2.007, 8.029, 0.0], [-2.007, 10.037, 1.411], [-6.022, 6.022, 1.411], [2.007, 6.022, 1.411], [-2.007, 2.007, 1.411], [-2.007, 6.022, 1.411], [0.0, 10.037, 2.822], [-4.015, 6.022, 2.822], [-4.015, 10.037, 2.822], [0.0, 2.007, 2.822], [0.0, 6.022, 2.822], [-4.015, 4.015, 4.245], [-4.015, 8.029, 4.245], [0.0, 0.0, 4.245], [0.0, 4.015, 4.245], [0.0, 8.029, 4.245], [-6.01, 4.0, 5.674], [2.011, 4.035, 5.679], [1.986, 8.044, 5.668], [-2.025, 3.994, 5.65], [-1.994, 8.075, 5.677], [-1.977, 6.022, 7.0], [-6.02, 6.016, 7.054], [2.016, 6.055, 7.094], [-2.117, 2.01, 7.1], [-1.978, 10.06, 7.159], [-0.063, 1.983, 8.384], [-3.958, 6.082, 8.405], [-0.022, 5.981, 8.465], [-4.013, 10.155, 8.533], [-0.02, 10.049, 8.711], [-0.018, 3.927, 9.819], [-3.991, 8.096, 9.819], [-0.087, 0.144, 10.003], [-3.9, 4.209, 9.996], [-0.082, 7.872, 10.028], [-5.993, 7.501, 11.121], [-6.04, 4.957, 11.331], [2.003, 7.331, 11.364], [-2.192, 7.978, 11.449], [-1.798, 4.136, 11.451], [-1.979, 9.412, 13.453], [0.833, 8.061, 13.463], [-1.915, 2.736, 13.474], [-5.971, 8.044, 13.54], [-0.675, 5.369, 13.519], [-3.217, 6.748, 13.531], [3.353, 6.727, 13.541], [-4.671, 4.141, 13.523], [-7.263, 5.37, 13.584], [-3.947, 2.042, 14.789], [-3.955, 8.725, 14.992], [1.382, 6.044, 15.026], [-6.647, 3.341, 15.021], [0.049, 3.396, 15.021], [-1.23, 7.399, 15.031], [-2.638, 4.746, 15.083], [-1.259, 0.74, 15.026], [-5.284, 6.083, 15.095], [-1.924, 9.399, 16.578], [0.736, 8.101, 16.577], [-1.975, 2.722, 16.591], [-4.63, 4.024, 16.59], [-4.638, 10.75, 16.599], [-3.264, 6.75, 16.622], [-0.621, 5.397, 16.62], [-7.294, 5.393, 16.616], [-5.965, 8.084, 16.627], [-3.956, 2.05, 18.144], [-1.285, 0.713, 18.144], [-6.627, 3.387, 18.138], [-1.268, 7.408, 18.165], [1.396, 6.078, 18.164], [-3.948, 8.747, 18.146], [-2.629, 4.727, 18.173], [0.05, 3.394, 18.15], [-5.294, 6.063, 18.174], [-4.628, 4.056, 19.696], [-1.955, 2.723, 19.691], [-7.306, 5.394, 19.682], [-1.944, 9.414, 19.69], [0.731, 8.078, 19.701], [-4.621, 10.758, 19.683], [-3.285, 6.74, 19.692], [-0.613, 5.398, 19.693], [-5.965, 8.079, 19.685], [-3.956, 2.052, 21.246], [-1.275, 0.715, 21.23], [-6.634, 3.396, 21.232], [-1.273, 7.399, 21.24], [1.407, 6.064, 21.26], [-3.959, 8.746, 21.211], [-2.629, 4.737, 21.238], [0.06, 3.396, 21.216], [-5.305, 6.076, 21.254]]}}, {"contact_face": "(110)", "contact_strains_percent": [-0.5, -6.2], "area_angstrom2": 96.7, "formula": "Al24As48Ga72Ir48", "electron_barrier_eV": 0.86, "hole_barrier_eV": 0.87, "interface_energy_J_per_m2": 0.21, "rough_electron_barriers_at_the_semiconductors_upper_and_lower_faces_from_the_field_in_its_middle_eV": [0.59, 1.13], "k_mesh": [4, 2, 1], "largest_force_eV_per_angstrom": 0.058, "relaxation_settled": true, "thickest_mixed_layer_angstrom": 0.0, "contact_atoms": 96, "contact_atoms_over_3.6_angstrom_from_the_semiconductors": 66, "structure_from_the_learned_potential": {"lattice_angstrom": [[8.029, 0.0, 0.0], [0.0, 12.044, 0.0], [-2.015, 6.007, 36.893]], "species": ["Ga", "Ga", "Ga", "Ga", "Ga", "Ga", "Ga", "Ga", "Ir", "Ir", "Ir", "Ir", "Ir", "Ir", "Ir", "Ir", "Ir", "Ir", "Ir", "Ir", "Ga", "Ga", "Ga", "Ga", "Ga", "Ga", "Ir", "Ir", "Ir", "Ir", "Ga", "Ga", "Al", "Al", "Al", "Al", "Al", "Al", "As", "As", "As", "As", "As", "As", "Ga", "Ga", "Ga", "Ga", "Ga", "Ga", "As", "As", "As", "As", "As", "As", "Al", "Al", "Al", "Al", "Al", "Al", "As", "As", "As", "As", "As", "As", "Ga", "Ga", "Ga", "Ga", "Ga", "Ga", "As", "As", "As", "As", "As", "As", "Al", "Al", "Al", "Al", "Al", "Al", "As", "As", "As", "As", "As", "As", "Ga", "Ga", "Ga", "Ga", "Ga", "Ga", "As", "As", "As", "As", "As", "As", "Al", "Al", "Al", "Al", "Al", "Al", "As", "As", "As", "As", "As", "As", "Ga", "Ga", "Ga", "Ga", "Ga", "Ga", "As", "As", "As", "As", "As", "As", "Ga", "Ga", "Ga", "Ga", "Ir", "Ir", "Ir", "Ir", "Ir", "Ir", "Ga", "Ga", "Ir", "Ir", "Ga", "Ga", "Ir", "Ir", "Ir", "Ir", "Ir", "Ir", "Ir", "Ir", "Ga", "Ga", "Ga", "Ga", "Ga", "Ga", "Ga", "Ga", "Ir", "Ir", "Ir", "Ir", "Ir", "Ir", "Ir", "Ir", "Ga", "Ga", "Ga", "Ga", "Ga", "Ga", "Ga", "Ga", "Ir", "Ir", "Ir", "Ir", "Ir", "Ir", "Ir", "Ir", "Ga", "Ga", "Ga", "Ga", "Ga", "Ga", "Ga", "Ga"], "cartesian_positions_angstrom": [[6.029, 12.052, -14.391], [2.014, 12.052, -14.391], [6.029, 3.028, -14.33], [2.015, 3.028, -14.33], [6.03, 9.033, -14.331], [2.015, 9.033, -14.331], [6.03, 6.03, -14.193], [2.016, 6.03, -14.193], [0.006, 10.545, -14.496], [4.021, 10.545, -14.496], [0.006, 1.517, -14.495], [4.021, 1.517, -14.495], [4.023, 7.525, -14.371], [0.008, 7.525, -14.371], [0.008, 4.536, -14.371], [4.022, 4.536, -14.371], [6.027, 10.571, -12.259], [6.027, 1.49, -12.257], [2.012, 1.49, -12.257], [2.013, 10.571, -12.259], [4.02, 9.078, -12.129], [0.006, 9.078, -12.129], [4.02, 2.984, -12.126], [0.005, 2.984, -12.126], [0.005, 6.031, -12.029], [4.019, 6.031, -12.029], [2.01, 7.571, -11.919], [6.024, 7.571, -11.919], [6.024, 4.493, -11.92], [2.01, 4.493, -11.919], [4.021, 12.052, -11.806], [0.006, 12.052, -11.806], [6.024, 9.519, -10.015], [6.022, 2.53, -10.013], [2.007, 2.53, -10.013], [2.009, 9.519, -10.015], [2.007, 6.028, -9.891], [6.021, 6.028, -9.891], [-0.0, 2.13, -8.563], [4.015, 9.921, -8.564], [0.0, 9.92, -8.564], [4.014, 2.13, -8.563], [4.014, 6.026, -8.426], [-0.001, 6.026, -8.426], [4.016, 12.047, -7.218], [0.001, 12.047, -7.218], [4.017, 4.025, -7.036], [4.018, 8.028, -7.035], [0.003, 8.028, -7.035], [0.002, 4.024, -7.036], [6.024, 0.0, -5.743], [6.024, 4.016, -5.63], [6.025, 8.028, -5.63], [2.009, 0.0, -5.743], [2.01, 4.016, -5.63], [2.01, 8.028, -5.63], [6.022, 10.037, -4.256], [6.022, 2.007, -4.256], [6.022, 6.022, -4.256], [2.007, 10.037, -4.256], [2.007, 2.007, -4.256], [2.007, 6.022, -4.256], [0.0, 10.037, -2.844], [0.0, 2.007, -2.844], [0.0, 6.022, -2.844], [4.015, 10.037, -2.844], [4.015, 2.007, -2.844], [4.015, 6.022, -2.844], [0.0, 0.0, -1.422], [8.029, 4.015, -1.422], [8.029, 8.029, -1.422], [4.015, 12.044, -1.422], [4.015, 4.015, -1.422], [4.015, 8.029, -1.422], [6.022, 0.0, 0.0], [6.022, 4.015, 0.0], [6.022, 8.029, 0.0], [2.007, 0.0, 0.0], [2.007, 4.015, 0.0], [2.007, 8.029, 0.0], [6.022, 10.037, 1.411], [6.022, 2.007, 1.411], [6.022, 6.022, 1.411], [2.007, 10.037, 1.411], [2.007, 2.007, 1.411], [2.007, 6.022, 1.411], [0.0, 10.037, 2.822], [0.0, 2.007, 2.822], [0.0, 6.022, 2.822], [4.015, 10.037, 2.822], [4.015, 2.007, 2.822], [4.015, 6.022, 2.822], [0.0, 0.0, 4.245], [8.029, 4.015, 4.245], [8.029, 8.029, 4.245], [4.015, 12.044, 4.245], [4.015, 4.015, 4.245], [4.015, 8.029, 4.245], [6.022, -0.003, 5.725], [6.023, 3.951, 5.656], [6.022, 8.084, 5.656], [2.008, -0.003, 5.725], [2.008, 3.951, 5.656], [2.007, 8.084, 5.656], [2.007, 6.018, 6.912], [6.022, 6.018, 6.912], [2.005, 10.04, 7.165], [6.02, 10.041, 7.165], [2.007, 1.996, 7.167], [6.022, 1.996, 7.167], [8.029, 6.014, 8.257], [4.014, 6.014, 8.257], [8.026, 10.023, 8.639], [4.012, 10.023, 8.639], [8.029, 2.005, 8.642], [4.015, 2.005, 8.642], [4.012, 7.86, 9.835], [8.027, 7.86, 9.835], [8.028, 4.166, 9.837], [4.014, 4.166, 9.837], [4.011, 12.034, 10.122], [8.025, 12.034, 10.122], [2.005, 7.274, 11.186], [2.007, 4.75, 11.186], [6.02, 7.274, 11.186], [6.022, 4.75, 11.186], [2.002, 12.031, 11.584], [6.017, 12.031, 11.584], [8.021, 9.073, 13.441], [4.007, 9.073, 13.441], [4.008, 2.948, 13.442], [8.023, 2.948, 13.442], [1.999, 7.531, 13.619], [2.0, 4.492, 13.62], [6.013, 7.531, 13.619], [6.014, 4.492, 13.62], [1.998, 10.578, 13.674], [6.012, 10.578, 13.674], [8.022, 6.01, 13.651], [4.008, 6.01, 13.651], [6.014, 1.444, 13.675], [1.999, 1.444, 13.676], [4.008, 12.033, 13.746], [8.022, 12.033, 13.746], [8.027, 7.527, 15.896], [8.027, 4.499, 15.896], [4.013, 7.527, 15.896], [4.013, 4.499, 15.896], [8.028, 10.514, 15.968], [4.013, 10.514, 15.968], [8.027, 1.512, 15.969], [4.012, 1.512, 15.969], [6.021, 3.0, 15.79], [2.006, 3.0, 15.79], [6.021, 9.023, 15.79], [2.006, 9.023, 15.79], [2.006, 12.034, 15.896], [2.006, 6.012, 15.822], [6.021, 6.012, 15.822], [6.02, 12.034, 15.896], [6.022, 10.529, 18.142], [2.007, 10.529, 18.142], [6.022, 1.499, 18.143], [2.007, 1.499, 18.143], [6.022, 4.503, 18.068], [2.007, 4.503, 18.068], [6.022, 7.526, 18.068], [2.007, 7.526, 18.068], [8.03, 9.022, 18.092], [4.015, 9.022, 18.092], [8.03, 12.036, 18.121], [4.015, 12.036, 18.121], [8.03, 3.005, 18.093], [4.015, 3.005, 18.093], [8.029, 6.014, 18.046], [4.015, 6.014, 18.046], [4.014, 10.538, 20.315], [8.029, 10.538, 20.315], [4.014, 1.492, 20.315], [8.029, 1.492, 20.315], [4.014, 4.509, 20.231], [8.028, 4.509, 20.231], [4.014, 7.522, 20.232], [8.028, 7.522, 20.232], [6.022, 9.028, 20.316], [2.007, 9.028, 20.316], [6.022, 12.036, 20.353], [2.007, 12.036, 20.353], [6.022, 3.001, 20.315], [2.007, 3.001, 20.315], [6.022, 6.015, 20.264], [2.007, 6.015, 20.264]]}, "structure_relaxed_in_r2scan": {"lattice_angstrom": [[8.029, 0.0, 0.0], [0.0, 12.044, 0.0], [-2.015, 6.008, 36.924]], "species": ["Ga", "Ga", "Ga", "Ga", "Ga", "Ga", "Ga", "Ga", "Ir", "Ir", "Ir", "Ir", "Ir", "Ir", "Ir", "Ir", "Ir", "Ir", "Ir", "Ir", "Ga", "Ga", "Ga", "Ga", "Ga", "Ga", "Ir", "Ir", "Ir", "Ir", "Ga", "Ga", "Al", "Al", "Al", "Al", "Al", "Al", "As", "As", "As", "As", "As", "As", "Ga", "Ga", "Ga", "Ga", "Ga", "Ga", "As", "As", "As", "As", "As", "As", "Al", "Al", "Al", "Al", "Al", "Al", "As", "As", "As", "As", "As", "As", "Ga", "Ga", "Ga", "Ga", "Ga", "Ga", "As", "As", "As", "As", "As", "As", "Al", "Al", "Al", "Al", "Al", "Al", "As", "As", "As", "As", "As", "As", "Ga", "Ga", "Ga", "Ga", "Ga", "Ga", "As", "As", "As", "As", "As", "As", "Al", "Al", "Al", "Al", "Al", "Al", "As", "As", "As", "As", "As", "As", "Ga", "Ga", "Ga", "Ga", "Ga", "Ga", "As", "As", "As", "As", "As", "As", "Ga", "Ga", "Ga", "Ga", "Ir", "Ir", "Ir", "Ir", "Ir", "Ir", "Ga", "Ga", "Ir", "Ir", "Ga", "Ga", "Ir", "Ir", "Ir", "Ir", "Ir", "Ir", "Ir", "Ir", "Ga", "Ga", "Ga", "Ga", "Ga", "Ga", "Ga", "Ga", "Ir", "Ir", "Ir", "Ir", "Ir", "Ir", "Ir", "Ir", "Ga", "Ga", "Ga", "Ga", "Ga", "Ga", "Ga", "Ga", "Ir", "Ir", "Ir", "Ir", "Ir", "Ir", "Ir", "Ir", "Ga", "Ga", "Ga", "Ga", "Ga", "Ga", "Ga", "Ga"], "cartesian_positions_angstrom": [[6.025, 12.05, -14.363], [2.01, 12.05, -14.363], [6.025, 3.011, -14.308], [2.01, 3.011, -14.308], [6.025, 9.045, -14.308], [2.01, 9.045, -14.308], [6.025, 6.028, -14.192], [2.01, 6.028, -14.192], [0.003, 10.541, -14.484], [4.018, 10.541, -14.484], [0.003, 1.514, -14.484], [4.018, 1.514, -14.484], [4.018, 7.526, -14.328], [0.003, 7.526, -14.328], [0.003, 4.53, -14.329], [4.018, 4.53, -14.329], [6.025, 10.574, -12.229], [6.025, 1.481, -12.23], [2.011, 1.481, -12.23], [2.011, 10.574, -12.229], [4.018, 9.081, -12.114], [0.003, 9.081, -12.114], [4.018, 2.974, -12.115], [0.003, 2.974, -12.115], [0.003, 6.028, -12.007], [4.018, 6.028, -12.007], [2.011, 7.567, -11.929], [6.026, 7.567, -11.929], [6.025, 4.488, -11.93], [2.011, 4.488, -11.93], [4.018, 12.049, -11.714], [0.003, 12.049, -11.714], [6.024, 9.487, -10.021], [6.024, 2.563, -10.02], [2.009, 2.563, -10.02], [2.01, 9.487, -10.021], [2.01, 6.026, -9.902], [6.024, 6.026, -9.902], [0.001, 2.13, -8.583], [4.017, 9.918, -8.583], [0.002, 9.918, -8.583], [4.016, 2.13, -8.583], [4.017, 6.024, -8.446], [0.002, 6.024, -8.446], [4.016, 12.046, -7.227], [0.001, 12.046, -7.227], [4.016, 4.023, -7.042], [4.016, 8.025, -7.042], [0.001, 8.025, -7.042], [0.001, 4.023, -7.042], [6.023, 0.001, -5.748], [6.023, 4.017, -5.636], [6.023, 8.028, -5.636], [2.008, 0.001, -5.748], [2.008, 4.017, -5.636], [2.008, 8.028, -5.636], [6.022, 10.037, -4.256], [6.022, 2.007, -4.256], [6.022, 6.022, -4.256], [2.007, 10.037, -4.256], [2.007, 2.007, -4.256], [2.007, 6.022, -4.256], [0.0, 10.037, -2.844], [0.0, 2.007, -2.844], [0.0, 6.022, -2.844], [4.015, 10.037, -2.844], [4.015, 2.007, -2.844], [4.015, 6.022, -2.844], [0.0, 0.0, -1.422], [8.029, 4.015, -1.422], [8.029, 8.029, -1.422], [4.015, 12.044, -1.422], [4.015, 4.015, -1.422], [4.015, 8.029, -1.422], [6.022, 0.0, 0.0], [6.022, 4.015, 0.0], [6.022, 8.029, 0.0], [2.007, 0.0, 0.0], [2.007, 4.015, 0.0], [2.007, 8.029, 0.0], [6.022, 10.037, 1.411], [6.022, 2.007, 1.411], [6.022, 6.022, 1.411], [2.007, 10.037, 1.411], [2.007, 2.007, 1.411], [2.007, 6.022, 1.411], [0.0, 10.037, 2.822], [0.0, 2.007, 2.822], [0.0, 6.022, 2.822], [4.015, 10.037, 2.822], [4.015, 2.007, 2.822], [4.015, 6.022, 2.822], [0.0, 0.0, 4.245], [8.029, 4.015, 4.245], [8.029, 8.029, 4.245], [4.015, 12.044, 4.245], [4.015, 4.015, 4.245], [4.015, 8.029, 4.245], [6.022, -0.002, 5.72], [6.022, 3.947, 5.65], [6.022, 8.092, 5.65], [2.007, -0.002, 5.72], [2.007, 3.947, 5.65], [2.007, 8.092, 5.65], [2.006, 6.019, 6.907], [6.02, 6.019, 6.907], [2.005, 10.044, 7.169], [6.019, 10.044, 7.169], [2.006, 1.994, 7.17], [6.02, 1.994, 7.17], [8.027, 6.017, 8.243], [4.013, 6.017, 8.243], [8.026, 10.032, 8.637], [4.012, 10.032, 8.637], [8.027, 2.001, 8.638], [4.013, 2.001, 8.638], [4.011, 7.866, 9.821], [8.026, 7.866, 9.821], [8.026, 4.167, 9.82], [4.012, 4.167, 9.82], [4.01, 12.038, 10.134], [8.025, 12.038, 10.134], [2.004, 7.27, 11.159], [2.004, 4.76, 11.158], [6.019, 7.27, 11.159], [6.019, 4.76, 11.158], [2.003, 12.036, 11.588], [6.017, 12.036, 11.588], [8.023, 9.063, 13.447], [4.008, 9.063, 13.447], [4.009, 2.964, 13.446], [8.023, 2.964, 13.446], [2.001, 7.521, 13.599], [2.001, 4.506, 13.598], [6.016, 7.521, 13.599], [6.016, 4.506, 13.598], [2.001, 10.59, 13.666], [6.016, 10.59, 13.666], [8.023, 6.013, 13.632], [4.009, 6.013, 13.632], [6.016, 1.436, 13.666], [2.001, 1.436, 13.666], [4.009, 12.035, 13.778], [8.023, 12.035, 13.778], [8.024, 7.528, 15.863], [8.024, 4.498, 15.863], [4.01, 7.528, 15.863], [4.01, 4.498, 15.863], [8.024, 10.518, 15.968], [4.01, 10.518, 15.968], [8.024, 1.509, 15.968], [4.01, 1.509, 15.968], [6.017, 3.005, 15.783], [2.002, 3.005, 15.783], [6.017, 9.022, 15.784], [2.002, 9.022, 15.784], [2.002, 12.036, 15.905], [2.002, 6.014, 15.82], [6.017, 6.014, 15.82], [6.017, 12.036, 15.905], [6.017, 10.532, 18.159], [2.002, 10.532, 18.159], [6.017, 1.496, 18.158], [2.002, 1.496, 18.158], [6.017, 4.504, 18.04], [2.002, 4.504, 18.04], [6.017, 7.524, 18.04], [2.002, 7.524, 18.04], [8.024, 9.021, 18.111], [4.009, 9.021, 18.111], [8.024, 12.036, 18.159], [4.01, 12.036, 18.159], [8.024, 3.007, 18.111], [4.01, 3.007, 18.111], [8.024, 6.014, 18.063], [4.01, 6.014, 18.063], [4.01, 10.532, 20.374], [8.025, 10.532, 20.374], [4.01, 1.497, 20.374], [8.025, 1.497, 20.374], [4.01, 4.51, 20.24], [8.025, 4.51, 20.24], [4.01, 7.519, 20.24], [8.025, 7.519, 20.24], [6.017, 9.021, 20.349], [2.003, 9.021, 20.349], [6.018, 12.037, 20.399], [2.003, 12.037, 20.399], [6.018, 3.008, 20.349], [2.003, 3.008, 20.349], [6.017, 6.014, 20.296], [2.003, 6.014, 20.296]]}}, {"contact_face": "(110)", "contact_strains_percent": [4.9, -1.1], "area_angstrom2": 80.6, "formula": "Al21As40Ga67Ir39", "electron_barrier_eV": 1.0, "hole_barrier_eV": 0.73, "interface_energy_J_per_m2": 0.79, "rough_electron_barriers_at_the_semiconductors_upper_and_lower_faces_from_the_field_in_its_middle_eV": [0.95, 1.06], "k_mesh": [4, 4, 1], "largest_force_eV_per_angstrom": 0.106, "relaxation_settled": true, "thickest_mixed_layer_angstrom": 1.9, "contact_atoms": 81, "contact_atoms_over_3.6_angstrom_from_the_semiconductors": 55, "structure_from_the_learned_potential": {"lattice_angstrom": [[4.015, 8.029, 0.0], [-8.029, 4.015, 0.0], [3.031, -0.035, 39.616]], "species": ["Ga", "Ga", "Ga", "Ga", "Ga", "Ga", "Ir", "Ir", "Ir", "Ir", "Ir", "Ir", "Ir", "Ir", "Ga", "Ga", "Ga", "Ga", "Ir", "Ga", "Ga", "Ga", "Ga", "Ga", "Ga", "Ga", "As", "As", "As", "As", "As", "Al", "Al", "Al", "Al", "Al", "As", "As", "As", "As", "As", "Ga", "Ga", "Ga", "Ga", "Ga", "As", "As", "As", "As", "As", "Al", "Al", "Al", "Al", "Al", "As", "As", "As", "As", "As", "Ga", "Ga", "Ga", "Ga", "Ga", "As", "As", "As", "As", "As", "Al", "Al", "Al", "Al", "Al", "As", "As", "As", "As", "As", "Ga", "Ga", "Ga", "Ga", "Ga", "As", "As", "As", "As", "As", "Al", "Al", "Al", "Al", "Al", "As", "As", "As", "As", "As", "Ga", "Ga", "Ga", "Ga", "Ir", "Ga", "Ga", "Ir", "Al", "Ir", "Ir", "Ga", "Ga", "Ga", "Ga", "Ga", "Ir", "Ir", "Ir", "Ir", "Ir", "Ir", "Ir", "Ga", "Ir", "Ga", "Ga", "Ga", "Ga", "Ga", "Ir", "Ir", "Ir", "Ir", "Ir", "Ir", "Ga", "Ga", "Ga", "Ga", "Ga", "Ga", "Ir", "Ir", "Ir", "Ir", "Ir", "Ir", "Ga", "Ga", "Ga", "Ga", "Ga", "Ga", "Ir", "Ir", "Ir", "Ir", "Ir", "Ir", "Ga", "Ga", "Ga", "Ga", "Ga", "Ga"], "cartesian_positions_angstrom": [[-6.01, 3.92, -16.999], [-0.735, 1.268, -16.92], [-3.179, 2.61, -16.854], [-1.397, 6.702, -16.841], [-4.032, 7.927, -16.783], [1.39, 5.203, -16.684], [0.952, 7.975, -17.016], [-4.426, 10.44, -16.971], [-3.685, 5.397, -16.946], [-1.775, 9.273, -16.926], [-0.901, 4.069, -16.847], [-6.325, 6.641, -16.833], [-7.455, 4.432, -15.0], [-4.598, 3.294, -14.976], [2.321, 7.315, -14.939], [-2.322, 4.785, -14.876], [-0.307, 8.832, -14.878], [0.116, 2.87, -14.738], [-0.016, 6.276, -14.736], [-3.05, 9.899, -14.654], [-5.059, 5.92, -14.625], [-4.038, 7.948, -13.138], [0.04, 4.489, -12.87], [-7.935, 4.166, -12.667], [-4.07, 3.772, -12.677], [-0.032, 7.436, -12.578], [-5.959, 8.117, -11.467], [-2.113, 7.964, -11.413], [-1.977, 4.034, -11.396], [2.022, 8.047, -11.334], [-6.005, 4.019, -11.178], [-6.013, 6.142, -9.944], [-1.999, 2.047, -9.936], [2.06, 6.011, -9.928], [-2.059, 6.014, -9.925], [-2.023, 9.954, -9.908], [0.001, 6.02, -8.56], [0.007, 2.036, -8.535], [0.006, 10.024, -8.534], [-4.036, 6.043, -8.499], [-4.005, 10.02, -8.483], [0.018, 8.014, -7.106], [-0.01, 4.035, -7.098], [-8.017, 4.031, -7.102], [-4.032, 4.013, -7.102], [-4.01, 8.027, -7.052], [-6.023, 4.015, -5.666], [1.995, 4.016, -5.661], [2.018, 8.029, -5.675], [-2.017, 4.016, -5.676], [-1.985, 8.028, -5.664], [-2.007, 10.037, -4.256], [-6.022, 6.022, -4.256], [2.007, 6.022, -4.256], [-2.007, 2.007, -4.256], [-2.007, 6.022, -4.256], [0.0, 10.037, -2.844], [-4.015, 6.022, -2.844], [-4.015, 10.037, -2.844], [0.0, 2.007, -2.844], [0.0, 6.022, -2.844], [-4.015, 4.015, -1.422], [-4.015, 8.029, -1.422], [0.0, 0.0, -1.422], [0.0, 4.015, -1.422], [0.0, 8.029, -1.422], [-6.022, 4.015, 0.0], [2.007, 4.015, 0.0], [2.007, 8.029, 0.0], [-2.007, 4.015, 0.0], [-2.007, 8.029, 0.0], [-2.007, 10.037, 1.411], [-6.022, 6.022, 1.411], [2.007, 6.022, 1.411], [-2.007, 2.007, 1.411], [-2.007, 6.022, 1.411], [0.0, 10.037, 2.822], [-4.015, 6.022, 2.822], [-4.015, 10.037, 2.822], [0.0, 2.007, 2.822], [0.0, 6.022, 2.822], [-4.015, 4.015, 4.245], [-4.015, 8.029, 4.245], [0.0, 0.0, 4.245], [0.0, 4.015, 4.245], [0.0, 8.029, 4.245], [-5.997, 4.05, 5.671], [2.015, 4.061, 5.67], [1.986, 7.964, 5.653], [-2.022, 3.971, 5.674], [-2.001, 8.042, 5.721], [-2.062, 1.915, 7.032], [-5.969, 6.085, 7.049], [-1.956, 5.969, 7.078], [-1.966, 10.108, 7.104], [1.976, 6.017, 7.155], [-0.019, 1.841, 8.332], [-3.982, 10.252, 8.543], [0.022, 9.949, 8.571], [-3.967, 6.093, 8.57], [-0.038, 5.889, 8.651], [-3.466, 8.255, 9.827], [-0.253, 3.608, 9.938], [-0.654, 7.98, 10.044], [-3.279, 3.7, 10.136], [0.103, 0.116, 10.147], [-5.642, 5.021, 10.22], [1.95, 7.145, 10.528], [-2.358, 8.423, 12.025], [-2.739, 11.025, 12.019], [1.109, 2.355, 11.943], [-1.652, 3.459, 12.044], [-1.079, 0.891, 12.187], [-1.985, 5.922, 12.179], [-4.604, 7.254, 12.164], [-0.012, 9.91, 12.244], [0.737, 4.808, 12.222], [0.302, 7.265, 12.306], [-4.367, 4.498, 12.309], [-1.452, 10.502, 14.275], [4.054, 7.933, 14.321], [1.439, 9.306, 14.27], [2.041, 3.972, 14.315], [-3.375, 6.539, 14.344], [-3.738, 9.275, 14.074], [-0.664, 5.257, 14.38], [-0.28, 2.63, 14.221], [1.837, 6.609, 14.167], [-5.79, 5.274, 14.204], [-1.059, 7.916, 14.323], [-2.958, 3.886, 14.302], [-2.392, 8.561, 16.384], [-4.378, 4.527, 16.379], [2.989, 5.863, 16.395], [1.006, 1.877, 16.406], [0.357, 7.236, 16.378], [-1.658, 3.219, 16.408], [-0.013, 9.893, 16.334], [-2.014, 5.9, 16.429], [-2.697, 11.23, 16.39], [-4.711, 7.221, 16.399], [2.686, 8.554, 16.38], [0.684, 4.552, 16.415], [-3.357, 6.574, 18.492], [-1.363, 10.534, 18.461], [1.991, 3.851, 18.535], [4.002, 7.882, 18.492], [-0.657, 5.239, 18.511], [1.319, 9.22, 18.448], [-1.02, 7.894, 18.479], [-3.015, 3.874, 18.466], [-3.704, 9.224, 18.504], [-5.7, 5.206, 18.478], [1.674, 6.546, 18.499], [-0.328, 2.531, 18.484], [-4.363, 4.54, 20.528], [-2.373, 8.53, 20.589], [1.004, 1.874, 20.593], [3.0, 5.887, 20.573], [-1.647, 3.212, 20.542], [0.322, 7.242, 20.573], [-2.045, 5.886, 20.604], [-0.003, 9.907, 20.56], [-4.672, 7.223, 20.656], [-2.682, 11.197, 20.594], [0.689, 4.556, 20.654], [2.624, 8.585, 20.582]]}, "structure_relaxed_in_r2scan": {"lattice_angstrom": [[4.015, 8.029, 0.0], [-8.029, 4.015, 0.0], [3.033, -0.044, 39.561]], "species": ["Ga", "Ga", "Ga", "Ga", "Ga", "Ga", "Ir", "Ir", "Ir", "Ir", "Ir", "Ir", "Ir", "Ir", "Ga", "Ga", "Ga", "Ga", "Ir", "Ga", "Ga", "Ga", "Ga", "Ga", "Ga", "Ga", "As", "As", "As", "As", "As", "Al", "Al", "Al", "Al", "Al", "As", "As", "As", "As", "As", "Ga", "Ga", "Ga", "Ga", "Ga", "As", "As", "As", "As", "As", "Al", "Al", "Al", "Al", "Al", "As", "As", "As", "As", "As", "Ga", "Ga", "Ga", "Ga", "Ga", "As", "As", "As", "As", "As", "Al", "Al", "Al", "Al", "Al", "As", "As", "As", "As", "As", "Ga", "Ga", "Ga", "Ga", "Ga", "As", "As", "As", "As", "As", "Al", "Al", "Al", "Al", "Al", "As", "As", "As", "As", "As", "Ga", "Ga", "Ga", "Ga", "Ir", "Ga", "Ga", "Ir", "Al", "Ir", "Ir", "Ga", "Ga", "Ga", "Ga", "Ga", "Ir", "Ir", "Ir", "Ir", "Ir", "Ir", "Ir", "Ga", "Ir", "Ga", "Ga", "Ga", "Ga", "Ga", "Ir", "Ir", "Ir", "Ir", "Ir", "Ir", "Ga", "Ga", "Ga", "Ga", "Ga", "Ga", "Ir", "Ir", "Ir", "Ir", "Ir", "Ir", "Ga", "Ga", "Ga", "Ga", "Ga", "Ga", "Ir", "Ir", "Ir", "Ir", "Ir", "Ir", "Ga", "Ga", "Ga", "Ga", "Ga", "Ga"], "cartesian_positions_angstrom": [[-6.011, 3.904, -16.953], [-0.771, 1.276, -16.867], [-3.189, 2.611, -16.817], [-1.418, 6.708, -16.812], [-4.048, 7.92, -16.794], [1.398, 5.168, -16.623], [0.944, 7.965, -17.021], [-4.456, 10.432, -17.005], [-3.683, 5.372, -16.992], [-1.769, 9.264, -16.97], [-0.904, 4.087, -16.861], [-6.343, 6.598, -16.879], [-7.463, 4.43, -14.986], [-4.605, 3.295, -14.942], [2.331, 7.292, -14.942], [-2.336, 4.798, -14.881], [-0.276, 8.863, -14.896], [0.047, 2.829, -14.716], [-0.021, 6.326, -14.739], [-3.002, 9.92, -14.667], [-5.089, 5.893, -14.642], [-4.031, 7.933, -13.197], [0.043, 4.462, -12.911], [-7.921, 4.16, -12.652], [-4.079, 3.793, -12.646], [-0.028, 7.42, -12.566], [-5.951, 8.128, -11.476], [-2.12, 7.962, -11.418], [-1.973, 4.048, -11.389], [2.032, 8.043, -11.331], [-6.008, 4.025, -11.148], [-6.01, 6.165, -9.945], [-1.998, 2.052, -9.942], [2.064, 6.008, -9.931], [-2.054, 6.017, -9.922], [-2.022, 9.94, -9.906], [0.006, 6.023, -8.55], [0.008, 2.042, -8.529], [0.007, 10.022, -8.527], [-4.034, 6.049, -8.488], [-4.003, 10.023, -8.474], [0.02, 8.014, -7.105], [-0.011, 4.038, -7.098], [-8.012, 4.035, -7.106], [-4.034, 4.013, -7.107], [-4.012, 8.03, -7.05], [-6.022, 4.016, -5.666], [1.994, 4.016, -5.66], [2.022, 8.03, -5.676], [-2.02, 4.017, -5.677], [-1.986, 8.03, -5.664], [-2.007, 10.037, -4.256], [-6.022, 6.022, -4.256], [2.007, 6.022, -4.256], [-2.007, 2.007, -4.256], [-2.007, 6.022, -4.256], [0.0, 10.037, -2.844], [-4.015, 6.022, -2.844], [-4.015, 10.037, -2.844], [0.0, 2.007, -2.844], [0.0, 6.022, -2.844], [-4.015, 4.015, -1.422], [-4.015, 8.029, -1.422], [0.0, 0.0, -1.422], [0.0, 4.015, -1.422], [0.0, 8.029, -1.422], [-6.022, 4.015, 0.0], [2.007, 4.015, 0.0], [2.007, 8.029, 0.0], [-2.007, 4.015, 0.0], [-2.007, 8.029, 0.0], [-2.007, 10.037, 1.411], [-6.022, 6.022, 1.411], [2.007, 6.022, 1.411], [-2.007, 2.007, 1.411], [-2.007, 6.022, 1.411], [0.0, 10.037, 2.822], [-4.015, 6.022, 2.822], [-4.015, 10.037, 2.822], [0.0, 2.007, 2.822], [0.0, 6.022, 2.822], [-4.015, 4.015, 4.245], [-4.015, 8.029, 4.245], [0.0, 0.0, 4.245], [0.0, 4.015, 4.245], [0.0, 8.029, 4.245], [-6.005, 4.041, 5.669], [2.017, 4.056, 5.672], [1.99, 7.969, 5.653], [-2.027, 3.976, 5.66], [-1.999, 8.042, 5.711], [-2.064, 1.93, 7.039], [-5.996, 6.073, 7.058], [-1.966, 5.972, 7.066], [-1.979, 10.099, 7.125], [1.992, 6.02, 7.158], [-0.04, 1.88, 8.348], [-3.983, 10.214, 8.559], [0.021, 9.964, 8.589], [-3.969, 6.067, 8.567], [-0.044, 5.896, 8.639], [-3.442, 8.217, 9.83], [-0.267, 3.624, 9.975], [-0.662, 7.986, 10.032], [-3.242, 3.74, 10.123], [0.106, 0.1, 10.14], [-5.64, 4.94, 10.214], [1.956, 7.186, 10.588], [-2.388, 8.412, 12.082], [-2.806, 10.968, 12.007], [1.142, 2.341, 11.965], [-1.666, 3.438, 12.103], [-1.021, 0.938, 12.169], [-1.999, 5.902, 12.159], [-4.603, 7.253, 12.176], [-0.018, 9.899, 12.235], [0.773, 4.795, 12.218], [0.225, 7.226, 12.298], [-4.36, 4.495, 12.31], [-1.405, 10.53, 14.279], [4.063, 7.929, 14.288], [1.429, 9.301, 14.235], [2.049, 3.97, 14.317], [-3.365, 6.525, 14.351], [-3.753, 9.3, 14.083], [-0.657, 5.245, 14.375], [-0.271, 2.635, 14.228], [1.818, 6.624, 14.144], [-5.774, 5.276, 14.208], [-1.075, 7.916, 14.319], [-2.962, 3.896, 14.313], [-2.383, 8.559, 16.384], [-4.378, 4.512, 16.366], [3.002, 5.877, 16.384], [1.013, 1.893, 16.38], [0.371, 7.277, 16.353], [-1.651, 3.22, 16.401], [0.002, 9.898, 16.325], [-2.003, 5.898, 16.403], [-2.693, 11.236, 16.363], [-4.7, 7.229, 16.376], [2.696, 8.576, 16.345], [0.696, 4.58, 16.392], [-3.376, 6.522, 18.448], [-1.359, 10.548, 18.441], [2.001, 3.858, 18.487], [4.016, 7.913, 18.441], [-0.648, 5.247, 18.466], [1.346, 9.262, 18.434], [-1.01, 7.896, 18.449], [-3.021, 3.882, 18.459], [-3.706, 9.231, 18.474], [-5.698, 5.208, 18.47], [1.682, 6.571, 18.464], [-0.314, 2.553, 18.475], [-4.371, 4.532, 20.541], [-2.385, 8.5, 20.516], [1.014, 1.89, 20.58], [3.004, 5.904, 20.524], [-1.652, 3.227, 20.523], [0.341, 7.264, 20.522], [-2.033, 5.899, 20.546], [-0.013, 9.9, 20.518], [-4.678, 7.243, 20.607], [-2.701, 11.195, 20.544], [0.71, 4.575, 20.591], [2.652, 8.589, 20.534]]}}, {"contact_face": "(100)", "contact_strains_percent": [-6.2, -6.2], "area_angstrom2": 64.5, "formula": "Al16As32Ga54Ir34", "electron_barrier_eV": 0.75, "hole_barrier_eV": 0.99, "interface_energy_J_per_m2": 0.81, "depth_of_the_deepest_atom_whose_bonding_differs_from_the_bulks_angstrom": 4.2, "k_mesh": [4, 4, 1], "largest_force_eV_per_angstrom": 0.077, "relaxation_settled": true, "thickest_mixed_layer_angstrom": 0.0, "contact_atoms": 74, "contact_atoms_over_3.6_angstrom_from_the_semiconductors": 56, "structure_from_the_learned_potential": {"lattice_angstrom": [[8.029, 0.0, 0.0], [0.0, 8.029, 0.0], [-2.998, 2.876, 38.032]], "species": ["Ir", "Ir", "Ir", "Ir", "Ir", "Ir", "Ir", "Ir", "Ga", "Ga", "Ga", "Ga", "Ga", "Ga", "Ga", "Ga", "As", "As", "As", "As", "Al", "Al", "Al", "Al", "As", "As", "As", "As", "Ga", "Ga", "Ga", "Ga", "As", "As", "As", "As", "Al", "Al", "Al", "Al", "As", "As", "As", "As", "Ga", "Ga", "Ga", "Ga", "As", "As", "As", "As", "Al", "Al", "Al", "Al", "As", "As", "As", "As", "Ga", "Ga", "Ga", "Ga", "As", "As", "As", "As", "Al", "Al", "Al", "Al", "As", "As", "As", "As", "Ga", "Ga", "Ir", "Ir", "Ga", "Ga", "Ga", "Ga", "Ga", "Ga", "Ga", "Ga", "Ir", "Ir", "Ir", "Ir", "Ir", "Ir", "Ir", "Ir", "Ga", "Ga", "Ga", "Ga", "Ga", "Ga", "Ga", "Ga", "Ir", "Ir", "Ir", "Ir", "Ir", "Ir", "Ir", "Ir", "Ga", "Ga", "Ga", "Ga", "Ga", "Ga", "Ga", "Ga", "Ir", "Ir", "Ir", "Ir", "Ir", "Ir", "Ir", "Ir", "Ga", "Ga", "Ga", "Ga", "Ga", "Ga", "Ga", "Ga"], "cartesian_positions_angstrom": [[3.008, 5.036, -15.01], [3.008, 1.021, -15.011], [7.022, 1.021, -15.01], [7.022, 5.036, -15.01], [5.013, 7.012, -15.004], [0.999, 2.998, -15.015], [0.998, 7.012, -15.004], [5.013, 2.998, -15.015], [3.019, 7.066, -13.423], [3.019, 3.05, -13.427], [7.033, 7.066, -13.423], [7.034, 3.05, -13.426], [5.002, 0.967, -13.424], [5.002, 4.979, -13.425], [0.987, 4.979, -13.425], [0.987, 0.967, -13.424], [6.023, 4.019, -11.362], [2.008, 8.035, -11.361], [6.022, 8.035, -11.36], [2.009, 4.019, -11.363], [2.006, 6.028, -9.929], [2.007, 2.014, -9.928], [6.022, 2.014, -9.926], [6.021, 6.028, -9.927], [4.013, 6.026, -8.52], [4.014, 2.012, -8.519], [-0.0, 6.026, -8.52], [8.03, 2.012, -8.519], [0.001, 8.034, -7.086], [4.017, 8.034, -7.086], [4.017, 4.019, -7.086], [0.001, 4.019, -7.086], [6.024, 0.0, -5.67], [6.024, 4.015, -5.67], [2.009, 0.0, -5.672], [2.009, 4.015, -5.672], [6.022, 6.022, -4.256], [6.022, 2.007, -4.256], [2.007, 6.022, -4.256], [2.007, 2.007, -4.256], [0.0, 6.022, -2.844], [0.0, 2.007, -2.844], [4.015, 6.022, -2.844], [4.015, 2.007, -2.844], [0.0, 0.0, -1.422], [0.0, 4.015, -1.422], [4.015, 0.0, -1.422], [4.015, 4.015, -1.422], [6.022, 0.0, 0.0], [6.022, 4.015, 0.0], [2.007, 0.0, 0.0], [2.007, 4.015, 0.0], [6.022, 6.022, 1.411], [6.022, 2.007, 1.411], [2.007, 6.022, 1.411], [2.007, 2.007, 1.411], [0.0, 6.022, 2.822], [0.0, 2.007, 2.822], [4.015, 6.022, 2.822], [4.015, 2.007, 2.822], [0.0, 0.0, 4.245], [0.0, 4.015, 4.245], [4.015, 0.0, 4.245], [4.015, 4.015, 4.245], [6.022, -0.063, 5.681], [6.022, 3.986, 5.673], [2.008, -0.063, 5.681], [2.007, 3.986, 5.673], [2.01, 1.946, 7.072], [6.024, 1.946, 7.072], [2.007, 5.967, 7.127], [6.022, 5.967, 7.128], [4.014, 3.035, 8.372], [8.028, 3.035, 8.372], [8.03, 6.083, 8.568], [4.014, 6.083, 8.568], [4.013, 0.452, 8.942], [8.028, 0.452, 8.942], [2.003, 1.849, 9.594], [6.018, 1.849, 9.594], [8.032, 5.871, 11.099], [4.018, 5.871, 11.099], [2.011, 3.755, 11.247], [6.025, 3.755, 11.247], [2.011, -0.006, 11.288], [6.026, -0.006, 11.288], [8.033, 1.887, 11.343], [4.019, 1.887, 11.343], [2.01, 5.89, 12.499], [6.025, 5.89, 12.499], [8.034, 3.908, 12.9], [4.019, 3.908, 12.9], [8.034, 7.87, 12.944], [4.019, 7.87, 12.944], [2.013, 1.877, 13.082], [6.027, 1.877, 13.082], [6.028, 7.837, 14.6], [4.021, 5.885, 14.562], [6.028, 3.948, 14.587], [4.021, 1.88, 14.644], [2.013, 7.837, 14.6], [8.036, 5.885, 14.562], [2.013, 3.948, 14.587], [8.035, 1.88, 14.644], [4.021, 7.886, 16.262], [2.014, 5.888, 16.268], [4.021, 3.894, 16.256], [2.014, 1.877, 16.314], [8.036, 7.886, 16.262], [6.029, 5.888, 16.268], [8.036, 3.894, 16.256], [6.028, 1.877, 16.314], [6.031, 7.896, 17.95], [4.022, 5.891, 17.953], [6.031, 3.881, 17.95], [4.021, 1.879, 17.949], [2.016, 7.896, 17.95], [8.036, 5.891, 17.953], [2.016, 3.881, 17.95], [8.036, 1.879, 17.949], [4.025, 7.901, 19.633], [2.014, 5.886, 19.63], [4.025, 3.885, 19.635], [2.014, 1.872, 19.641], [8.04, 7.901, 19.633], [6.028, 5.886, 19.63], [8.04, 3.885, 19.635], [6.028, 1.872, 19.641], [6.036, 7.883, 21.293], [4.019, 5.904, 21.293], [6.036, 3.868, 21.294], [4.019, 1.889, 21.294], [2.022, 7.883, 21.293], [8.034, 5.904, 21.292], [2.022, 3.868, 21.294], [8.033, 1.889, 21.294]]}, "structure_relaxed_in_r2scan": {"lattice_angstrom": [[8.029, 0.0, 0.0], [0.0, 8.029, 0.0], [-2.986, 2.959, 38.123]], "species": ["Ir", "Ir", "Ir", "Ir", "Ir", "Ir", "Ir", "Ir", "Ga", "Ga", "Ga", "Ga", "Ga", "Ga", "Ga", "Ga", "As", "As", "As", "As", "Al", "Al", "Al", "Al", "As", "As", "As", "As", "Ga", "Ga", "Ga", "Ga", "As", "As", "As", "As", "Al", "Al", "Al", "Al", "As", "As", "As", "As", "Ga", "Ga", "Ga", "Ga", "As", "As", "As", "As", "Al", "Al", "Al", "Al", "As", "As", "As", "As", "Ga", "Ga", "Ga", "Ga", "As", "As", "As", "As", "Al", "Al", "Al", "Al", "As", "As", "As", "As", "Ga", "Ga", "Ir", "Ir", "Ga", "Ga", "Ga", "Ga", "Ga", "Ga", "Ga", "Ga", "Ir", "Ir", "Ir", "Ir", "Ir", "Ir", "Ir", "Ir", "Ga", "Ga", "Ga", "Ga", "Ga", "Ga", "Ga", "Ga", "Ir", "Ir", "Ir", "Ir", "Ir", "Ir", "Ir", "Ir", "Ga", "Ga", "Ga", "Ga", "Ga", "Ga", "Ga", "Ga", "Ir", "Ir", "Ir", "Ir", "Ir", "Ir", "Ir", "Ir", "Ga", "Ga", "Ga", "Ga", "Ga", "Ga", "Ga", "Ga"], "cartesian_positions_angstrom": [[2.988, 4.948, -15.139], [2.988, 0.924, -15.169], [7.002, 0.924, -15.169], [7.003, 4.948, -15.139], [4.998, 6.925, -14.92], [0.981, 2.91, -14.959], [0.983, 6.925, -14.92], [4.996, 2.91, -14.959], [3.0, 7.011, -13.456], [2.997, 2.979, -13.476], [7.015, 7.011, -13.456], [7.012, 2.979, -13.476], [4.977, 0.911, -13.453], [4.973, 4.908, -13.444], [0.958, 4.908, -13.444], [0.962, 0.911, -13.452], [6.07, 4.046, -11.376], [2.041, 8.078, -11.37], [6.056, 8.078, -11.37], [2.056, 4.046, -11.375], [2.014, 6.058, -9.956], [2.011, 2.045, -9.939], [6.026, 2.045, -9.94], [6.028, 6.058, -9.957], [4.022, 6.042, -8.532], [4.019, 2.029, -8.522], [0.006, 6.042, -8.532], [8.033, 2.029, -8.522], [0.005, 8.044, -7.1], [4.019, 8.044, -7.1], [4.017, 4.033, -7.099], [0.003, 4.034, -7.099], [6.025, 0.003, -5.676], [6.024, 4.02, -5.676], [2.011, 0.003, -5.676], [2.009, 4.02, -5.675], [6.022, 6.022, -4.256], [6.022, 2.007, -4.256], [2.007, 6.022, -4.256], [2.007, 2.007, -4.256], [0.0, 6.022, -2.844], [0.0, 2.007, -2.844], [4.015, 6.022, -2.844], [4.015, 2.007, -2.844], [0.0, 0.0, -1.422], [0.0, 4.015, -1.422], [4.015, 0.0, -1.422], [4.015, 4.015, -1.422], [6.022, 0.0, 0.0], [6.022, 4.015, 0.0], [2.007, 0.0, 0.0], [2.007, 4.015, 0.0], [6.022, 6.022, 1.411], [6.022, 2.007, 1.411], [2.007, 6.022, 1.411], [2.007, 2.007, 1.411], [0.0, 6.022, 2.822], [0.0, 2.007, 2.822], [4.015, 6.022, 2.822], [4.015, 2.007, 2.822], [0.0, 0.0, 4.245], [0.0, 4.015, 4.245], [4.015, 0.0, 4.245], [4.015, 4.015, 4.245], [6.023, -0.023, 5.679], [6.023, 3.992, 5.665], [2.008, -0.023, 5.679], [2.009, 3.993, 5.665], [2.009, 1.973, 7.104], [6.024, 1.973, 7.104], [2.011, 5.99, 7.116], [6.026, 5.99, 7.116], [4.019, 3.06, 8.4], [8.034, 3.06, 8.4], [8.033, 6.1, 8.554], [4.019, 6.1, 8.554], [4.018, 0.468, 8.964], [8.033, 0.468, 8.964], [2.012, 1.842, 9.61], [6.027, 1.842, 9.61], [8.03, 5.86, 11.106], [4.015, 5.86, 11.106], [2.008, 3.75, 11.263], [6.023, 3.75, 11.263], [2.009, -0.006, 11.299], [6.023, -0.006, 11.299], [8.031, 1.868, 11.358], [4.016, 1.868, 11.358], [2.008, 5.882, 12.485], [6.023, 5.882, 12.485], [8.029, 3.896, 12.948], [4.014, 3.896, 12.948], [8.029, 7.861, 12.997], [4.014, 7.861, 12.997], [2.007, 1.872, 13.066], [6.022, 1.872, 13.066], [6.019, 7.836, 14.626], [4.011, 5.87, 14.59], [6.02, 3.944, 14.615], [4.013, 1.875, 14.662], [2.005, 7.836, 14.626], [8.026, 5.87, 14.59], [2.005, 3.944, 14.615], [8.028, 1.875, 14.662], [4.011, 7.878, 16.212], [2.002, 5.884, 16.365], [4.01, 3.887, 16.221], [2.003, 1.873, 16.375], [8.025, 7.878, 16.212], [6.017, 5.884, 16.365], [8.025, 3.887, 16.221], [6.018, 1.873, 16.375], [6.021, 7.893, 17.972], [4.01, 5.874, 17.982], [6.021, 3.875, 17.986], [4.01, 1.882, 17.972], [2.006, 7.893, 17.972], [8.024, 5.874, 17.982], [2.007, 3.875, 17.986], [8.025, 1.882, 17.972], [4.011, 7.893, 19.567], [2.003, 5.887, 19.779], [4.013, 3.872, 19.614], [2.005, 1.862, 19.776], [8.026, 7.893, 19.567], [6.017, 5.887, 19.779], [8.028, 3.872, 19.614], [6.019, 1.862, 19.776], [6.027, 7.893, 21.34], [4.01, 5.91, 21.334], [6.025, 3.864, 21.335], [4.012, 1.868, 21.335], [2.012, 7.893, 21.34], [8.025, 5.91, 21.334], [2.01, 3.864, 21.335], [8.027, 1.868, 21.335]]}}], "notes_on_the_results": {"notes": ["in 1 of its 4 cells the two crystals have mixed, so the interface isn't abrupt: the barrier there is that of the mixed layer found, and not of the contact's own crystal and face, and the interface energy includes the heat of that reaction, as far as this thin cell and short search let it go", "the search could add or remove atoms at the chemical potentials given, as if from a reservoir, and the interface energy includes what that gained; had the two crystals been their only source, with pure elements left over or the alloy's proportions shifted, the same cells would give 0.86 J/m², or less if those elements reacted in turn", "along (001) this ordered alloy is a stack of pure planes, and the search tried only three of each face's four endings, so which parent compound's layer meets the contact, and a surplus of up to a plane, may come from that limit or from only a slight preference"]}, "run_times": ["structure search with the learned potential PET-MAD, 6 runs (101 to 192 atoms): 728 to 1,375 s each on 16 vCPUs (AMD EPYC).", "r²SCAN relaxation in our DFT code, 4 runs (136 to 192 atoms): 274 to 366 s each on 16 vCPUs (AMD EPYC, Intel Xeon).", "r²SCAN single point in our DFT code (156 atoms): 500 s on 60 vCPUs (Intel Xeon).", "r²SCAN single point in our DFT code, 2 runs (167 to 192 atoms): 82 to 211 s each on 60 vCPUs (AMD EPYC).", "r²SCAN single point in our DFT code (136 atoms): 345 s on 16 vCPUs (Intel Xeon)."]}